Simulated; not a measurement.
{"formula": "K2GeO3", "space_group": "Cmc2_1", "property": "refractive index and optical absorption", "method": {"name": "r²SCAN by independent particles, moved to HSE06's gap, without excitons, local fields, phonons or spin–orbit coupling", "program": "dft", "known_error": "In our tests on 54 crystals with direct gaps over 1.2 eV, it missed the refractive index measured below the gap by 3% on average, while Abbe numbers were about a quarter too high, and absorption near the edge was often only half the measured."}, "notes": ["The remaining notes are on the crystal's structure and ground state.", "The gap in r²SCAN is typically 20 to 30% too narrow, by our tests."], "caution": "The crystal's structure or ground state is in some doubt; see the notes after the results.", "values": {"refractive_index_at_long_wavelengths": 1.59, "electronic_permittivity": 2.53, "refractive_index_at_589_nm": 1.61, "refractive_index_at_589_nm_by_polarisation": {"along a": 1.62, "along b": 1.61, "along c": 1.6}, "birefringence_at_long_wavelengths": 0.022, "birefringence_at_589_nm": 0.023, "abbe_number": 46, "onset_of_direct_absorption_at_1_per_μm_eV": 5.33, "onset_above_band_gap_eV": 0.41, "onset_of_direct_absorption_at_10_per_μm_eV": 6.04, "direct_absorption_at_589_nm_per_μm": 0, "efficiency_of_an_ideal_solar_cell_0.5_μm_thick_by_direct_absorption_percent": 0.0}, "structure": {"cell": {"a": 11.909, "b": 6.827, "c": 5.332}, "sites": [["K", "8b", 0.1621, 0.1634, 0], ["Ge", "4a", 0, 0.35, 0.4656], ["O", "4a", 0, 0.422, 0.1354], ["O", "8b", 0.1241, 0.224, 0.5101]], "relaxed_in": "r²SCAN", "starting_structure": "a calculated one, made by putting other elements into a structure from the Materials Project or the Crystallography Open Database and relaxing it with the learned potential PET-OMat"}, "ground_state": {"method": "r²SCAN", "program": "dft", "energy_above_hull_meV_per_atom": 15, "magnetic_order": "none"}, "notes_on_the_results": {"notes": ["Every transition is moved up by 1.13 eV, which makes the least direct gap 5.03 eV, as in HSE06. The band gap in HSE06 is 4.92 eV, and without phonons nothing is absorbed between the two.", "The transition across r²SCAN's least direct gap, at Γ, is weak: its Kane energy 2|p|²/m is 0.14 eV, as a mean over polarisations (0.41 along a, 0.00 along b and 0.00 along c). That is summed over the 2 transitions within about 0.03 eV of the lowest. The first transition at that point whose mean Kane energy is 1 eV or more lies 0.27 eV higher.", "Direct absorption that is under 1 per μm, but can still matter in a thick piece, begins at the least direct gap of 5.03 eV.", "Some polarisation reaches 1 per μm at 5.30 eV, and at 5.43 eV all of them do, a spread of 0.13 eV. By axis, it is first reached at 5.36 eV along a, 5.43 eV along b and 5.30 eV along c.", "Up to 12 eV, the mean ε₂, smoothed by 0.1 eV, has peaks of 2.3 at 8.2 eV and 2.5 at 11.3 eV.", "The onsets share the error of HSE06's gap. In our tests on crystals other than halides to which it gave 4 to 6 eV, HSE06 missed 14 measured band gaps by 0.4 eV on average, nearly always too narrow, and 28 edges of absorption by as much, either way.", "The remaining notes are on the crystal's structure and ground state.", "The crystal lies 15 meV per atom above another structure of this formula, one built by analogy with a form of K₂CoO₃, in space group Cmce."]}, "run_times": {"this_property": ["HSE06 single point with band energies (12 atoms, 32 k-points, bands at 2 k-points): 29 s on 16 vCPUs (Intel Xeon).", "r²SCAN single point with independent-particle optics (12 atoms, 80 k-points, 40-point k-mesh for the optics, 94 bands, k·p interpolation between the k-points): 47 s on 4 vCPUs (Intel Xeon).", "r²SCAN single point with independent-particle optics (12 atoms, 80 k-points, 1 k-point for the optics, 24 empty bands): 32 s on 4 vCPUs (Intel Xeon).", "Together these used 13 vCPU-minutes."]}}